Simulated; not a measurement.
{"formula": "Ti8Sn2C3N3", "space_group": "P-3m1", "property": "electric field gradients and quadrupole couplings", "method": {"name": "r²SCAN", "program": "dft", "known_error": "In our tests on 74 crystals, 83 quadrupole couplings of various elements lay typically 10% from the measured ones, and within 25% four times in five, though small ones can be far off."}, "notes": ["The gradients are for atoms at rest. Vzz is the tensor's principal value of largest size. A coupling is the size of eQVzz/h, for the isotope's tabulated quadrupole moment Q (Stone, IAEA, INDC(NDS)-0833, 2021). A site's number counts its element's sites in the structure's order.", "Spin–orbit coupling is left out, which can move the gradients at and beside Sn. In our tests it moved some heavy elements' by next to nothing, and Bi's in Bi₂Se₃ by over half."], "caution": "Some of these results are doubtful; see the notes after them.", "values": {"sites": {"Ti1": {"Vzz_1e21_V_per_m2": 3.09, "asymmetry": 0.0, "isotope": "49Ti", "quadrupole_coupling_size_MHz": 18.4, "highest_NQR_line_MHz": 3.95}, "Ti2": {"Vzz_1e21_V_per_m2": 1.27, "asymmetry": 0.0, "isotope": "49Ti", "quadrupole_coupling_size_MHz": 7.6, "highest_NQR_line_MHz": 1.63}, "Ti3": {"Vzz_1e21_V_per_m2": 0.21, "asymmetry": 0.0, "isotope": "49Ti", "quadrupole_coupling_size_MHz": 1.27, "highest_NQR_line_MHz": 0.272}, "Ti4": {"Vzz_1e21_V_per_m2": 0.13, "asymmetry": 0.0, "isotope": "49Ti", "quadrupole_coupling_size_MHz": 0.801, "highest_NQR_line_MHz": 0.172}, "Sn": {"Vzz_1e21_V_per_m2": -27.7, "asymmetry": 0.0}, "C1": {"Vzz_1e21_V_per_m2": 0.46, "asymmetry": 0.0}, "C2": {"Vzz_1e21_V_per_m2": 0.43, "asymmetry": 0.0}, "N1": {"Vzz_1e21_V_per_m2": -0.64, "asymmetry": 0.0, "Vzz_axis": "along c", "isotope": "14N", "quadrupole_coupling_size_MHz": 0.316, "highest_NQR_line_MHz": 0.237}, "N2": {"Vzz_1e21_V_per_m2": -0.05, "asymmetry": 0.0, "Vzz_axis": "along c", "isotope": "14N", "quadrupole_coupling_size_MHz": 0.024, "highest_NQR_line_MHz": 0.018}}}, "structure": {"cell": {"a": 3.082, "c": 23.589}, "sites": [["Ti", "2c", 0, 0, 0.1526], ["Ti", "2c", 0, 0, 0.3507], ["Ti", "2d", "1/3", "2/3", 0.0508], ["Ti", "2d", "1/3", "2/3", 0.4476], ["Sn", "2d", "1/3", "2/3", 0.2518], ["C", "1a", 0, 0, 0], ["C", "2d", "1/3", "2/3", 0.8925], ["N", "1b", 0, 0, 0.5], ["N", "2d", "1/3", "2/3", 0.6023]], "relaxed_in": "r²SCAN", "starting_structure": "a calculated one from the Open Quantum Materials Database"}, "ground_state": {"method": "r²SCAN", "program": "dft", "energy_above_hull_meV_per_atom": 39, "magnetic_order": "none"}, "notes_on_the_results": {"notes": ["At N2, a coarser mesh of k-points changes the gradient by 11%.", "By Löwdin's projections, N1's p orbital along the axis of Vzz holds 1.45 electrons, and the two across it 1.43 each on average; N2's p orbital along the axis of Vzz holds 1.43 electrons, and the two across it 1.42 each on average. These counts move charge from anions to cations, so they compare only between sites with like neighbours, and to about 0.03 electron. In our tests an imbalance of under 0.2 electron followed the gradient poorly.", "At Ti1, Ti2, Ti3, Ti4, Sn, C1 and C2, a coarser mesh of k-points may change the gradient by up to a quarter, or by 0.04 × 10²¹ V/m² where it is small."]}, "run_times": {"this_property": ["r²SCAN single point with electric field gradients, 2 runs (16 atoms): 10 s (576 k-points) and 19 s (1,089 k-points) on 16 vCPUs (AMD EPYC).", "r²SCAN single point (16 atoms, 576 k-points): 13 s on 16 vCPUs (AMD EPYC).", "Together these used 11 vCPU-minutes."]}}